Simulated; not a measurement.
{"formula": "LaCo2Al2B", "space_group": "P4/mmm", "property": "orbital make-up of the electronic states", "method": {"name": "r²SCAN, with Löwdin's projections of the states", "program": "our DFT code", "known_error": "In our tests on 61 crystals, our DFT code and VASP agreed within 0.05 eV on a centre and 1 point on a share nine times in ten, but another choice of orbitals often changes a share by 10 to 60% of itself, and typically moves a centre by 0.1 eV, or by 0.3 for an early metal's d and 0.7 for a metal's p."}, "notes": ["Our DFT code projects the states on free atoms' orbitals, made orthogonal by Löwdin's method, and our own script averages over energy, so counts and shares are approximate.", "A shell's centre is the mean energy of the middle 80% of its filled states, over all its element's atoms, and its marks are the means around their 10% and 90% points. Its count includes its share of the bonds, so a formally empty shell has one too.", "Energies are from the Fermi level, and states are counted down to −12 eV, or −17 for La 5d, Al 3p and B 2p. A shell may have gaps between its marks, so its centre is a mean and needn't be a level. Weight in a distant band can pull a mark far out, and the centre too.", "Densities of states are of both spins, and are converged to about 5%, except beside narrow peaks and in dips. Those at the Fermi level are averaged over about 0.1 eV, so beside a steep edge they take in its tail.", "The rest of the states lies in shells that aren't named, such as most elements' outer s, or in no orbital, as between the atoms. Most metals' empty p shells aren't projected on, so their neighbours' counts and shares take in part of that weight.", "The d shell of La is wide enough to take in part of the neighbours' states, so its weight in the filled states and at the Fermi level can be too high.", "The f shell of La is empty in the free atom, so its count is mixed in from other states, and its weight in the filled states and at the Fermi level depends much on the projection.", "The remaining notes are on the crystal's structure and ground state.", "r²SCAN puts the magnetic metals Cr, Fe and Co too low in energy beside many of their compounds, so one that has been made can seem unstable, most of all where that element is among its competing phases.", "r²SCAN can give a metal moments that are too large, or that the real one lacks, and can choose the wrong order."], "caution": "The crystal's structure or ground state is in some doubt; see the notes after the results.", "values": {"filled_shells": {"La 5d": {"electrons_per_atom": 2.4, "centre_eV": -2.42, "lower_mark_eV": -6.3, "upper_mark_eV": -0.3}, "La 4f": {"electrons_per_atom": 0.2, "centre_eV": -1.71, "lower_mark_eV": -4.7, "upper_mark_eV": -0.3}, "Co 3d": {"electrons_per_atom": 7.9, "centre_eV": -2.13, "lower_mark_eV": -4.1, "upper_mark_eV": -0.7}, "Al 3p": {"electrons_per_atom": 2.1, "centre_eV": -3.03, "lower_mark_eV": -8.9, "upper_mark_eV": -0.7}, "B 2p": {"electrons_per_atom": 2.5, "centre_eV": -3.64, "lower_mark_eV": -6.6, "upper_mark_eV": -1.7}}, "states_at_the_fermi_level_per_eV_per_atom": 0.42, "mean_states_per_eV_per_atom_in_ranges_from_the_fermi_level": {"−1.5 to 0 eV": 0.8, "−0.3 to 0 eV": 0.46, "0 to 0.3 eV": 0.46, "0 to 1.5 eV": 0.47}, "shares_at_the_fermi_level_percent": {"Co 3d": 34, "La 5d": 29, "Al 3p": 22, "B 2p": 5, "La 4f": 2, "the rest": 8}, "states_at_the_fermi_level_per_eV_per_atom_of_its_element": {"La 5d": 0.73, "La 4f": 0.054, "Co 3d": 0.43, "Al 3p": 0.27, "B 2p": 0.11}}, "structure": {"cell": {"a": 4, "c": 5.732}, "sites": [["La", "1a", 0, 0, 0], ["Co", "2e", 0, 0.5, 0.5], ["Al", "2h", 0.5, 0.5, 0.2591], ["B", "1b", 0, 0, 0.5]], "relaxed_in": "r²SCAN", "starting_structure": "a calculated one from the Alexandria database"}, "ground_state": {"method": "r²SCAN", "program": "our DFT code", "energy_above_hull_meV_per_atom": 104, "magnetic_order": "ferromagnetic", "kind_of_order_is_decided_in_this_method": false}, "notes_on_the_results": {"notes": ["Within 1.5 eV of the Fermi level the density of states, per eV and atom and averaged over about 0.1 eV, is highest (1.12) at −0.95 eV. Within 1.5 eV of the Fermi level it is lowest (0.27) at +0.60 eV.", "The remaining notes are on the crystal's structure and ground state.", "The magnetic order is undecided, since the lowest states are too close to rank with confidence."]}, "run_times": {"this_property": ["Our DFT code, r²SCAN single point with density of states (6 atoms, 486 k-points, 3,468-point k-mesh for the density of states, spin-polarised): 11 s on 16 vCPUs (AMD EPYC)."]}}